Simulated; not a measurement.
{"formula": "CeMgZn2", "space_group": "Fm-3m", "property": "relaxed structure and formation energy", "method": {"name": "r²SCAN", "program": "dft", "known_error": "On alloys and other crystals with few anions or none in our tests, it missed measured formation enthalpies by 0.05 eV per atom and volumes by 1.5% on average."}, "notes": ["A learned potential took the relaxation's first steps, and DFT finished it. No distortion of lower symmetry was looked for, except any that an order of spins or orbitals brings, so the crystal may be unstable against one.", "The hull is built from a list of measured and predicted phases of these elements, in the same method. Most of those were relaxed by a learned potential and then loosely by DFT, which in a few left the potential's cell as it was.", "The states at the Fermi level are averaged over about 0.1 eV.", "The formation energy is relative to fcc Ce, hcp Mg and hcp Zn.", "Our list of phases has no other structure of this formula, so none was compared.", "r²SCAN leaves the 4f electron of trivalent Ce at the Fermi level, which can make an insulator a metal. A partly filled 4f shell has several states in r²SCAN, and a calculation can end in one that is up to 0.1 eV per atom above the lowest.", "r²SCAN can give a metal moments that are too large, or that the real one lacks, and can choose the wrong order.", "The moment on Ce is the spin alone, without the orbital moment, which opposes the spin and is usually larger."], "caution": "Some of these results are doubtful; see the notes after them.", "structure": {"cell": {"a": 6.962}, "sites": [["Ce", "4a", 0, 0, 0], ["Mg", "4b", 0.5, 0.5, 0.5], ["Zn", "8c", 0.25, 0.25, 0.25]], "relaxed_in": "r²SCAN", "before_relaxation": {"source": "a measured one from the Crystallography Open Database", "space_group": "Fm-3m", "cell": {"a": 7.036}, "sites": [["Ce", "4a", 0, 0, 0], ["Mg", "4b", 0.5, 0.5, 0.5], ["Zn", "8c", 0.25, 0.25, 0.25]]}}, "values": {"formation_energy_eV_per_atom": -0.303, "energy_above_hull_meV_per_atom": 0, "cohesive_energy_eV_per_atom": 2.46, "band_gap_eV": 0.0, "states_at_fermi_level_per_eV_per_atom": 0.7, "unenhanced_sommerfeld_coefficient_mJ_per_K2_per_mol_of_atoms": 1.66, "density_g_per_cm3": 5.81, "volume_Å3_per_atom": 21.09, "magnetic_order": "ferromagnetic", "kind_of_order_is_decided_in_this_method": false, "net_moment_μB_per_formula_unit": 0.91, "dimensions_of_bonding": 3, "is_polar": false, "nearest_neighbours_Å": {"Ce–Zn": 3.01, "Mg–Zn": 3.01}, "neighbours": {"Ce": "8 Zn at 3.01 Å and 6 Mg at 3.48 Å", "Mg": "8 Zn at 3.01 Å and 6 Ce at 3.48 Å", "Zn": "4 Ce at 3.01 Å and 4 Mg at 3.01 Å"}, "shortest_distances_of_other_pairs_Å": {"Zn–Zn": 3.48}, "lowest_mixture_of_other_formulas": [{"formula": "CeZn2", "space_group": "Imma", "share_of_atoms": 0.581, "formation_energy_eV_per_atom": -0.351, "structure_is_from": "the Materials Project"}, {"formula": "CeMg12", "space_group": "I4/mmm", "share_of_atoms": 0.244, "formation_energy_eV_per_atom": -0.043, "structure_is_from": "the Materials Project"}, {"formula": "Ce3Mg2Zn9", "space_group": "Immm", "share_of_atoms": 0.175, "formation_energy_eV_per_atom": -0.315, "structure_is_by_analogy": true}], "energy_above_that_mixture_meV_per_atom": -34}, "measured": ["Measured at 295 K: a = 7.036 Å (Pavlyuk et al., Acta Crystallographica E, 2007; COD 2214423). The relaxed volume is 3.1% smaller.", "Measured: Sommerfeld coefficient 4.5 mJ/(K²·mol of atoms) (polycrystal, antiferromagnetic Kondo-lattice compound, fit includes magnon T^3 term, specific heat).", "Measured: band gap 0 eV (a metal, no gap).", "Measured: volume 21.77 Å³/atom (295 K, diffraction)."], "notes_on_the_results": {"notes": ["The relaxed crystal is itself among the listed phases, one from the Materials Project, and the Materials Project or the COD lists a sample in its space group.", "The magnetic order is undecided, since an order that lay near or below parallel spins in rougher runs has no final run on this structure."]}, "run_times": {"relaxation_and_ground_state": ["r²SCAN single point, 9 runs: from 3 s (4 atoms, 8×8×8 k-mesh, light settings) to 2.5 min (16 atoms, 128 k-points, spin-polarised, light settings) on 4 vCPUs, summing to 7.8 min.", "r²SCAN single point, 3 runs (16 atoms, 245 k-points, spin-polarised): 62 s to 2.8 min each on 16 vCPUs, summing to 5.0 min.", "r²SCAN relaxation, 2 runs (spin-polarised, 4 steps): 15 s (4 atoms, 8×8×8 k-mesh) and 3.5 min (16 atoms, 147 k-points) on 4 vCPUs.", "r²SCAN relaxation, 3 runs (spin-polarised): from 19 s (4 atoms, 14×14×14 k-mesh, 3 steps) to 2.8 min (16 atoms, 147 k-points, 4 steps) on 16 vCPUs, summing to 5.0 min.", "r²SCAN single point with band energies (4 atoms, 14×14×14 k-mesh, bands at 219 k-points, spin-polarised): 2.2 min on 4 vCPUs (Intel Xeon 6975P-C).", "Together these used 3.6 vCPU-hours."]}}